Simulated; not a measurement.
{"formula": "Na3ScCr2O6", "space_group": "C2/m", "property": "electric field gradients and quadrupole couplings", "method": {"name": "r²SCAN+U (U = 1 eV on Cr)", "program": "dft", "known_error": "In our tests on 74 crystals, none a known magnet or with a U, 83 quadrupole couplings lay typically 10% from the measured ones, but small ones can be far off, and in four salts with nearly degenerate d orbitals Fe's Mössbauer splittings were mostly 1.6 to 3 times too large."}, "notes": ["The gradients are for atoms at rest. Vzz is the tensor's principal value of largest size. A coupling is the size of eQVzz/h, for the isotope's tabulated quadrupole moment Q (Stone, IAEA, INDC(NDS)-0833, 2021). A site's number counts its element's sites in the structure's order.", "The gradients are those of the magnetic state, whose order, uneven filling of the orbitals or slight distortion can give a site a gradient or an asymmetry that the structure's symmetry forbids. Where it makes a site's atoms differ, the largest is given. An NQR line leaves out the hyperfine field of that order, which would split it.", "The remaining notes are on the crystal's structure and ground state.", "In our tests on oxides, the gap in r²SCAN with a U missed measured ones by 0.5 eV on average, and was about as often too wide as too narrow.", "r²SCAN+U can choose the wrong magnetic order, or give one to a crystal that really has none."], "structure": {"cell": {"a": 5.249, "b": 9.092, "c": 5.628, "beta": 108.1}, "sites": [["Na", "2a", 0, 0, 0], ["Na", "4g", 0, 0.3316, 0], ["Sc", "2d", 0, 0.5, 0.5], ["Cr", "4h", 0, 0.1666, 0.5], ["O", "4i", 0.2231, 0, 0.7024], ["O", "8j", 0.2392, 0.3279, 0.7012]], "relaxed_in": "r²SCAN+U (U = 1 eV on Cr)", "starting_structure": "a calculated one from the Alexandria database"}, "values": {"sites": {"Na1": {"Vzz_1e21_V_per_m2": -1.38, "asymmetry": 0.04, "Vzz_axis": "along c", "isotope": "23Na", "quadrupole_coupling_size_MHz": 3.47, "highest_NQR_line_MHz": 1.73}, "Na2": {"Vzz_1e21_V_per_m2": -1.23, "asymmetry": 0.13, "Vzz_axis": "at 42° to its shortest bond (to O)", "isotope": "23Na", "quadrupole_coupling_size_MHz": 3.1, "highest_NQR_line_MHz": 1.55}, "Sc": {"Vzz_1e21_V_per_m2": 2.97, "asymmetry": 0.06, "isotope": "45Sc", "quadrupole_coupling_size_MHz": 15.8, "highest_NQR_line_MHz": 3.38}, "Cr": {"Vzz_1e21_V_per_m2": 0.37, "asymmetry": 0.26, "isotope": "53Cr", "quadrupole_coupling_size_MHz": 1.35, "highest_NQR_line_MHz": 0.683}, "O1": {"Vzz_1e21_V_per_m2": -3.89, "asymmetry": 0.4, "isotope": "17O", "quadrupole_coupling_size_MHz": 2.41, "highest_NQR_line_MHz": 0.702}, "O2": {"Vzz_1e21_V_per_m2": -3.92, "asymmetry": 0.45, "isotope": "17O", "quadrupole_coupling_size_MHz": 2.43, "highest_NQR_line_MHz": 0.702}}}, "ground_state": {"method": "r²SCAN+U", "program": "dft", "energy_above_hull_meV_per_atom": 15, "magnetic_order": "antiferromagnetic"}, "run_times": {"this_property": ["r²SCAN+U single point with electric field gradients (12 atoms, 288 k-points, spin-polarised): 25 s on 16 vCPUs (Intel Xeon)."]}}